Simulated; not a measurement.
{"formula": "Ca3InSn2", "space_group": "P4/mmm", "property": "optical response and colour of a metal", "method": {"name": "r²SCAN", "program": "dft", "known_error": "In our tests on 21 metals, its reflectance near 633 nm missed the measured one by 4 percentage points in the median, but by 19 to 28 in copper, TiN and AuAl₂, and in an earlier test by 38 in VN."}, "notes": ["The spectrum is that of independent particles, without local fields or spin–orbit coupling. The free electrons' damping isn't calculated, but taken as 0.1 eV. The transitions between bands are smeared by 0.1 eV, and their lifetimes, which would smooth peaks and dips, are left out.", "A reflectance is a flat surface's at normal incidence, and the colour is that of its mirror reflection in daylight. They and ε are means over polarisations. The film is free-standing and has that mean ε, and the sunlight is AM1.5G. The sphere is far smaller than the wavelength, and a value for a range is a mean over photon energy. The dip is the lowest clear local minimum from 390 to 750 nm, and its place is only rough.", "The lowest plasmon is taken as the first energy at which ε₁ rises through zero with an ε₂ under 2, or under 5 if that zero is sharp. The strongest peak of energy loss can lie far higher. Over 8 eV ε₁ often grazes zero, so the plasmon can be many eV wide, and another zero could have counted. Its energy hasn't been tested against measurement."], "values": {"unscreened_plasma_energy_of_free_electrons_eV": 5.52, "least_unscreened_plasma_energy_over_polarisations_eV": 3.92, "polarisation_of_plasmon_and_onset": "across c", "lowest_plasmon_eV": 11.65, "interband_onset_eV": null, "reflectance_percent": {"450 nm": 41, "550 nm": 63, "633 nm": 73, "650 nm": 73}, "permittivity_at_633_nm": {"ε1": -11, "ε2": 8.8}, "dip_in_reflectance": {"wavelength_nm": 440, "reflectance_percent": 41}, "interband_ε2": {"0.5 eV": 43, "0.75 eV": 64, "1 eV": 35, "1.25 eV": 20, "1.5 eV": 13, "2 eV": 7.8, "3 eV": 9.1, "5 eV": 5.1}, "plasmonic_quality_−ε1/ε2_at_633_nm": 1.3, "colour_CIELAB": {"L*": 83, "a*": 2, "b*": 19, "C*": 19}, "sunlight_absorbed_by_an_opaque_piece_percent": 29, "daylight_through_a_10_nm_film_percent": 46, "width_of_hyperbolic_range_eV": 0.0, "absorption_of_a_small_sphere_in_water_um2_per_um3": {"400 to 700 nm": 30, "700 to 1350 nm": 3.9}, "mean_interband_ε2_from_800_to_2500_nm": 37}, "structure": {"cell": {"a": 3.824, "c": 11.659}, "sites": [["Ca", "1a", 0, 0, 0], ["Ca", "2g", 0, 0, 0.3354], ["In", "1d", 0.5, 0.5, 0.5], ["Sn", "2h", 0.5, 0.5, 0.1741]], "relaxed_in": "r²SCAN", "starting_structure": "a calculated one from the Alexandria database"}, "ground_state": {"method": "r²SCAN", "program": "dft", "energy_above_hull_meV_per_atom": 88, "magnetic_order": "none"}, "notes_on_the_results": {"notes": ["The free electrons' plasma energy is 5.52 eV (6.2 across c and 3.9 along c). The plasmon is given for light polarised across c, where the crystal conducts best. With the transitions between bands, the lowest plasmon lies at 11.65 eV, where that polarisation's ε₁ rises through zero and ε₂, with the free electrons' part, is 0.28.", "Up to 8 eV, the mean ε₂ of the transitions between bands has local peaks of 71 at 0.7 eV and 8.9 at 3.1 eV. For light polarised across c, the ε₂ of the transitions between bands is already over 1 at 0.3 eV, the lowest energy that is looked at, so no onset is given. A clear window, in which it stays under 1 just above the plasmon, is looked for only where the plasmon lies under 5 eV.", "At 633 nm, depending on the polarisation, it reflects 74% across c and 71% along c, a contrast of 3 points.", "Between 0.5 and 5 eV, a small sphere of it in water absorbs with its most prominent peak at 2.60 eV, where its cross-section for each volume is 43 μm² per μm³ and ε is −2.8 + 6.2i for the polarisation that absorbs most. By 5 eV that cross-section has risen further, to 89. The sphere's plasmon needs ε₁ near −3.5 and a small ε₂.", "From 0.42 eV to 0.68 eV, ε₁ is negative for one polarisation and positive for another. But to count as hyperbolic it has to be larger in size than ε₂ in both, and no such range is 0.05 eV wide. Within that stretch it comes nearest at 0.52 eV, where ε is −112 + 62i across c and 44 + 79i along c."]}, "run_times": {"this_property": ["r²SCAN single point with independent-particle optics (6 atoms, 384 k-points, 192-point k-mesh for the optics, 100 bands, k·p interpolation between the k-points): 44 s on 4 vCPUs (AMD EPYC)."]}}